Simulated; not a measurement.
{"formula": "LaMnN2", "space_group": "Pmmn", "property": "orbital make-up of the electronic states", "method": {"name": "r²SCAN, with Löwdin's projections of the states", "program": "our DFT code", "known_error": "In our tests on 61 crystals, our DFT code and VASP agreed within 0.05 eV on a centre and 1 point on a share nine times in ten, but another choice of orbitals often changes a share by 10 to 60% of itself, and typically moves a centre by 0.1 eV, or by 0.3 for an early metal's d and 0.7 for a metal's p."}, "notes": ["Our DFT code projects the states on free atoms' orbitals, made orthogonal by Löwdin's method, and our own script averages over energy, so counts and shares are approximate.", "A shell's centre is the mean energy of the middle 80% of its filled states, over all its element's atoms, and its marks are the means around their 10% and 90% points. Its count includes its share of the bonds, so a formally empty shell has one too.", "What a shell has below the lowest energy that is counted, as in the 2s bands of N, O and F, is left out, so its count can be short.", "Energies are from the valence-band top, and states are counted down to −12 eV. A shell may have gaps between its marks, so its centre is a mean and needn't be a level. Weight in a distant band can pull a mark far out, and the centre too.", "The shares of the highest filled and the lowest empty state are means over any states that are degenerate with them. Those within 0.3 eV can differ, since a flatter band nearby can outweigh that state.", "The rest of the states lies in shells that aren't named, such as most elements' outer s, or in no orbital, as between the atoms. Most metals' empty p shells aren't projected on, so their neighbours' counts and shares take in part of that weight.", "The d shell of La is wide enough to take in part of the neighbours' states, so its weight in the filled states can be too high.", "The f shell of La is empty in the free atom, so its count is mixed in from other states, and its weight in the filled states depends much on the projection.", "r²SCAN puts the empty f levels of La too low, so their share of the lowest empty states can be too high.", "The remaining notes are on the crystal's structure and ground state.", "r²SCAN can choose the wrong magnetic order, or give one to a crystal that really has none."], "caution": "The crystal's structure or ground state is in some doubt; see the notes after the results.", "structure": {"origin_choice": 2, "cell": {"a": 3.547, "b": 3.896, "c": 7.774}, "sites": [["La", "2a", 0.25, 0.25, 0.1693], ["Mn", "2a", 0.25, 0.25, 0.5868], ["N", "2a", 0.25, 0.25, 0.8485], ["N", "2b", 0.25, 0.75, 0.5649]], "relaxed_in": "r²SCAN", "starting_structure": "a calculated one, made by putting other elements into a structure from the Materials Project or the Crystallography Open Database and relaxing it with the learned potential PET-OMat"}, "values": {"filled_shells": {"La 5d": {"electrons_per_atom": 1.4, "centre_eV": -2.48, "lower_mark_eV": -4.6, "upper_mark_eV": -0.8}, "La 4f": {"electrons_per_atom": 0.2, "centre_eV": -1.59, "lower_mark_eV": -3.9, "upper_mark_eV": -0.3}, "Mn 3d": {"electrons_per_atom": 5.2, "centre_eV": -3.01, "lower_mark_eV": -5.2, "upper_mark_eV": -0.7}, "N 2p": {"electrons_per_atom": 4.1, "centre_eV": -2.88, "lower_mark_eV": -5.3, "upper_mark_eV": -0.8}}, "shares_within_0.3_eV_of_the_valence_band_top_percent": {"N 2p": 51, "Mn 3d": 34, "La 5d": 6, "La 4f": 4, "the rest": 4}, "shares_within_0.3_eV_of_the_conduction_band_bottom_percent": {"La 5d": 64, "Mn 3d": 25, "N 2p": 6, "La 4f": 3, "the rest": 3}, "shares_of_the_highest_filled_state_percent": {"N 2p": 56, "Mn 3d": 31, "La 4f": 6, "La 5d": 4, "the rest": 3}, "shares_of_the_lowest_empty_state_percent": {"La 5d": 70, "Mn 3d": 25, "N 2p": 2, "La 4f": 1, "the rest": 3}}, "ground_state": {"method": "r²SCAN", "program": "our DFT code", "energy_above_hull_meV_per_atom": 0, "magnetic_order": "antiferromagnetic"}, "notes_on_the_results": {"notes": ["The remaining notes are on the crystal's structure and ground state.", "Without a U, the gap in r²SCAN of a compound with moments on an open d shell can be several times too narrow."]}, "run_times": {"this_property": ["Our DFT code, r²SCAN single point with density of states (16 atoms, 144 k-points, 847-point k-mesh for the density of states, spin-polarised): 53 s on 16 vCPUs (AMD EPYC)."]}}